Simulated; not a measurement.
{"material": "amorphous Ga₆₁Sn₂₉Hf₁₀ oxide", "family": "amorphous oxide semiconductors", "design": {"base": "Ga", "second": "Hf", "second_percent": 10, "third": "Sn", "third_percent": 29, "fourth": null, "fourth_percent": 0}, "nominal_atomic_percent": {"Ga": 22.63, "Hf": 3.71, "O": 62.89, "Sn": 10.76}, "method": "One cell of this glass, which learned potentials quenched from the melt and DFT then relaxed. One cell's values scatter about the glass's. Springs kept the hot anions from pairing. So fast a quench leaves more disorder than a real glass has, and the composition may really crystallise or unmix. VASP then calculated the cells in r²SCAN+rVV10 at one k-point, without spin. A learned potential proposes how the ions follow a strain or a field, and directions in which it slides are pinned. That can leave one cell's modulus a fifth too high. The moduli are Voigt's averages, an upper bound. Neighbours are counted within 1.32 times the cation's usual distance to its three nearest anions, and their means are over the cations. The mean bond length averages each kind of bond's median. The formation energy is from the elements' crystals and molecules, with no correction. The electrons' responses are plain r²SCAN's. The spectrum is of independent electrons on a finer mesh, with the empty bands raised by HSE06's shift. Tauc's line is fitted where α is 30,000 to 200,000 per cm, and no gap is given where it ends well below the cells' lowest transitions. The index is at 633 nm, from ε∞ in a finite field, with that spectrum's dispersion.", "check_against_measurements": {"summary": "Against measurements on dense films and bulk glasses of oxides and oxynitrides, this method's mean error, and its root-mean-square error in a change, were: density 1% low and 5% (45 cases); Young's modulus 18% low and 21% (29 cases); index 1% high and 3% (34 cases); dielectric constant κ 3% low and 37% (76 cases); Tauc gap 13% low and 23% (31 cases, and 1 with no value). Over amorphous materials of all sorts, they were 1% high and 2% for 50 bond lengths, and 1% high and 13% for 53 coordination numbers. No formation energy or thermal conductivity was compared.", "properties": {"density": {"bar": "met", "least_change_taken_as_resolved": "12%"}, "Young's modulus": {"bar": "missed, with an error in a change of 21% (23% among films), against a bar of 11% and 64% for predicting no change", "least_change_taken_as_resolved": "26%"}, "refractive index": {"bar": "missed, with an error in a change of 4.1% among films, against a bar of 3.5% and 19% for predicting no change", "least_change_taken_as_resolved": "7%"}, "dielectric constant κ": {"bar": "missed, with an error in a change of 37% (45% among films), against a bar of 15% and 90% for predicting no change", "least_change_taken_as_resolved": "57%"}, "mean bond length": {"bar": "missed, with an error in a change of 2.7% among films, against a bar of 2% and 22% for predicting no change", "least_change_taken_as_resolved": "4%"}, "mean coordination number": {"bar": "missed, with an error in a change of 13% (15% among films), against a bar of 10% and 69% for predicting no change", "least_change_taken_as_resolved": "17%"}}}, "atoms_in_the_cell": {"Ga": 22, "Hf": 4, "O": 63, "Sn": 11}, "density_g_per_cm3": 6.216, "youngs_modulus_gpa": 136.367, "mean_coordination": 5.216, "mean_bond_length_angstrom": 1.99, "formation_energy_ev_per_atom": -2.121, "static_dielectric_constant": 11.901, "refractive_index": 1.969, "bulk_modulus_gpa": 111.853, "shear_modulus_gpa": 52.578, "electronic_dielectric_constant": 3.746, "hse06_gap_between_levels_at_gamma_ev": 3.24, "failures": [], "structure_from_the_learned_potential": {"cubic_cell_side_angstrom": 10.713, "positions_angstrom": {"Ga": [[8.704, 3.229, 5.697], [7.56, 5.23, 8.053], [5.486, 7.249, 9.705], [7.784, 7.823, 3.841], [8.429, 4.723, 3.047], [8.313, 6.301, 0.459], [0.659, 0.583, 6.862], [4.991, 3.404, 6.899], [9.23, 1.277, 0.639], [7.927, 9.194, 0.107], [0.2, 4.429, 0.624], [5.66, 6.574, 6.404], [3.675, 8.906, 1.238], [8.291, 0.148, 3.075], [6.976, 2.071, 8.964], [5.572, 10.055, 8.492], [0.782, 10.308, 2.385], [1.269, 10.693, 10.087], [3.264, 9.538, 5.73], [6.873, 0.832, 5.881], [5.249, 10.077, 3.551], [10.557, 9.2, 5.096]], "Hf": [[4.504, 1.374, 0.54], [0.113, 2.839, 3.284], [9.825, 6.181, 5.549], [5.804, 4.411, 0.384]], "O": [[8.556, 1.18, 9.487], [1.965, 9.092, 1.781], [4.453, 5.749, 10.283], [4.158, 0.239, 4.9], [1.927, 6.518, 8.855], [4.927, 4.772, 2.499], [10.074, 2.882, 0.035], [6.542, 8.84, 9.591], [9.881, 4.116, 4.575], [9.942, 10.028, 6.729], [3.797, 2.329, 2.735], [6.346, 6.882, 4.574], [4.138, 5.997, 5.354], [1.019, 3.868, 8.752], [5.822, 3.372, 9.484], [9.164, 8.674, 9.43], [2.68, 5.986, 3.199], [6.894, 10.045, 7.066], [4.539, 2.994, 5.141], [7.318, 3.772, 4.174], [7.302, 7.071, 7.346], [8.12, 7.853, 1.338], [3.747, 3.418, 0.29], [3.952, 9.86, 7.588], [7.495, 4.99, 1.456], [2.253, 1.679, 6.508], [4.018, 8.531, 10.143], [8.683, 4.87, 6.569], [0.998, 5.406, 6.2], [10.035, 4.461, 2.202], [2.876, 0.604, 10.579], [9.952, 9.862, 3.432], [8.854, 8.164, 5.399], [4.152, 8.596, 4.235], [8.864, 6.371, 3.706], [7.082, 9.47, 3.576], [10.446, 2.508, 6.778], [4.763, 7.228, 7.957], [1.304, 9.015, 9.221], [8.517, 1.447, 5.471], [4.938, 7.629, 1.74], [1.454, 10.159, 5.555], [0.038, 0.134, 0.734], [5.662, 0.758, 9.675], [7.004, 5.965, 9.832], [1.267, 1.055, 3.451], [10.017, 7.193, 7.43], [8.265, 3.58, 8.663], [6.408, 1.006, 3.978], [0.591, 0.963, 8.69], [9.986, 5.949, 10.419], [0.551, 7.49, 4.654], [1.738, 3.409, 4.591], [6.079, 2.576, 1.432], [2.515, 7.985, 6.489], [6.043, 4.863, 7.041], [3.39, 4.006, 7.687], [6.174, 1.963, 7.192], [1.355, 3.13, 1.783], [4.675, 10.461, 1.819], [1.858, 5.27, 0.535], [9.226, 1.724, 2.564], [7.965, 10.693, 1.168]], "Sn": [[2.229, 6.54, 5.134], [2.937, 4.255, 2.058], [2.898, 1.737, 4.527], [8.498, 8.706, 7.402], [0.092, 7.373, 9.232], [10.023, 2.579, 8.794], [5.701, 2.899, 3.426], [2.822, 4.755, 9.53], [3.031, 8.199, 8.421], [4.688, 6.697, 3.44], [1.558, 3.563, 6.749]]}}, "structure_relaxed_by_dft": {"cubic_cell_side_angstrom": 10.681, "positions_angstrom": {"Ga": [[8.677, 3.108, 5.618], [7.548, 5.201, 8.034], [5.475, 7.254, 9.696], [7.796, 7.824, 3.745], [8.465, 4.663, 3.038], [8.299, 6.297, 0.507], [0.647, 0.555, 6.859], [4.999, 3.403, 6.897], [9.167, 1.278, 0.684], [7.901, 9.2, 0.201], [0.218, 4.419, 0.589], [5.659, 6.578, 6.359], [3.662, 8.893, 1.217], [8.281, 0.287, 3.258], [6.945, 2.07, 8.946], [5.522, 10.013, 8.491], [0.764, 10.263, 2.403], [1.241, 10.652, 10.081], [3.237, 9.495, 5.695], [6.828, 0.762, 5.824], [5.248, 10.057, 3.535], [10.498, 9.137, 5.101]], "Hf": [[4.468, 1.381, 0.553], [0.18, 2.855, 3.239], [9.75, 6.141, 5.573], [5.815, 4.402, 0.331]], "O": [[8.51, 1.147, 9.47], [1.944, 9.049, 1.762], [4.444, 5.739, 10.224], [4.163, 0.238, 4.913], [1.924, 6.492, 8.798], [4.938, 4.777, 2.453], [10.029, 2.865, 0.059], [6.541, 8.844, 9.611], [9.863, 4.056, 4.548], [9.898, 9.982, 6.761], [3.798, 2.335, 2.705], [6.331, 6.902, 4.537], [4.12, 5.97, 5.316], [0.988, 3.845, 8.721], [5.752, 3.401, 9.349], [9.13, 8.62, 9.475], [2.675, 5.973, 3.155], [6.839, 9.989, 7.054], [4.539, 2.995, 5.127], [7.316, 3.728, 4.172], [7.314, 7.023, 7.323], [8.056, 7.829, 1.455], [3.756, 3.423, 0.261], [3.902, 9.858, 7.554], [7.512, 4.92, 1.446], [2.224, 1.67, 6.483], [4.004, 8.539, 10.085], [8.663, 4.748, 6.557], [0.966, 5.373, 6.192], [10.112, 4.529, 2.211], [2.852, 0.586, 10.569], [9.912, 9.85, 3.454], [8.816, 8.125, 5.396], [4.11, 8.578, 4.174], [8.819, 6.314, 3.734], [7.072, 9.5, 3.689], [10.341, 2.441, 6.749], [4.787, 7.27, 7.917], [1.294, 8.988, 9.185], [8.501, 1.275, 5.241], [4.936, 7.603, 1.694], [1.429, 10.104, 5.538], [0.001, 0.114, 0.754], [5.615, 0.786, 9.632], [6.986, 5.974, 9.836], [1.296, 1.061, 3.442], [9.979, 7.157, 7.433], [8.243, 3.603, 8.763], [6.338, 1.054, 3.929], [0.591, 0.972, 8.681], [9.957, 5.94, 10.4], [0.522, 7.423, 4.634], [1.766, 3.428, 4.571], [6.075, 2.576, 1.377], [2.502, 7.93, 6.446], [6.025, 4.875, 7.012], [3.358, 3.993, 7.633], [6.29, 2.006, 7.106], [1.4, 3.104, 1.704], [4.664, 10.433, 1.806], [1.871, 5.289, 0.498], [9.225, 1.806, 2.57], [7.915, 0.006, 1.277]], "Sn": [[2.203, 6.482, 5.096], [2.944, 4.271, 2.007], [2.924, 1.749, 4.518], [8.462, 8.678, 7.418], [0.096, 7.35, 9.223], [9.968, 2.557, 8.791], [5.684, 2.929, 3.385], [2.822, 4.744, 9.468], [3.016, 8.174, 8.369], [4.677, 6.691, 3.41], [1.511, 3.535, 6.721]]}}, "run_times": ["melt and quench on the learned potential PET-MAD-S 1.6, 6 runs (97 to 102 atoms): 4,056 to 4,746 s each on 4 vCPUs (Intel Xeon).", "r²SCAN+rVV10 relaxation in VASP, 6 runs (97 to 102 atoms): 552 to 3,690 s each on 16 vCPUs (AMD EPYC, Intel Xeon).", "r²SCAN response to a field in VASP, 4 runs (97 to 102 atoms): 1,282 to 2,392 s each on 16 vCPUs (AMD EPYC, Intel Xeon).", "r²SCAN+rVV10 force constants in VASP, 4 runs (97 to 102 atoms): 1,988 to 2,602 s each on 16 vCPUs (AMD EPYC, Intel Xeon).", "r²SCAN+rVV10 elastic constants in VASP, 6 runs (97 to 102 atoms): 2,192 to 3,666 s each on 16 vCPUs (AMD EPYC, Intel Xeon).", "HSE06 levels in VASP, 4 runs (97 to 102 atoms): 239 to 456 s each on 16 vCPUs (AMD EPYC, Intel Xeon).", "r²SCAN optical spectrum in VASP, 4 runs (97 to 102 atoms): 1,163 to 1,907 s each on 16 vCPUs (AMD EPYC, Intel Xeon)."]}